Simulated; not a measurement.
{"formula": "Zn(N3)2", "space_group": "P2_1/c", "property": "point defect", "of": {"defect": "O on N's site", "site": ["N", "4e", 0.1604, 0.5378, 0.6741]}, "method": {"name": "HSE06 supercell at one k-point, with the atoms held where r²SCAN+rVV10 left them after a search in PBEsol, and corrected for its size", "program": "VASP 6.6.1, with our DFT code for the band gap and the permittivities, and pydefect 0.10.1 for the correction", "known_error": "Twenty donors' levels were 0.13 eV from measured ones on average, but the eight deeper than 0.1 eV were 0.3 off and the worst 1.2."}, "notes": ["Only the nearest neighbours are listed, so longer bonds may be left out.", "The remaining notes are on the crystal's structure and ground state.", "r²SCAN makes azides too stable beside N₂. So an azide can seem stable though the real one would release energy by giving off N₂.", "The gap in r²SCAN+rVV10 is typically 20 to 30% too narrow, by our tests."], "caution": "Some of these results are doubtful; see the notes after them.", "values": {"host_band_gap_eV": 4.91, "stable_charges": [1, -1], "transition_levels": [{"charges": "+1/-1", "above_valence_band_eV": 1.94, "below_conduction_band_eV": 2.97}]}, "structure": {"cell": {"a": 3.433, "b": 16.053, "c": 7.275, "beta": 111.31}, "sites": [["Zn", "4e", 0.0558, 0.0847, 0.1026], ["N", "4e", 0.1604, 0.5378, 0.6741], ["N", "4e", 0.1965, 0.74, 0.6392], ["N", "4e", 0.2962, 0.7016, 0.2324], ["N", "4e", 0.3633, 0.0961, 0.5355], ["N", "4e", 0.3938, 0.6386, 0.3318], ["N", "4e", 0.4065, 0.5677, 0.8233]], "relaxed_in": "r²SCAN+rVV10", "starting_structure": "a calculated one from the Materials Project"}, "ground_state": {"method": "r²SCAN+rVV10", "program": "our DFT code", "energy_above_hull_meV_per_atom": 405, "magnetic_order": "none"}, "notes_on_the_results": {"notes": ["Charges from +1 to −1 were calculated, in a supercell of 112 atoms whose images lie 9.1 Å apart. There, at one mean-value k-point, away from Γ, VASP relaxed eleven defect structures with PBEsol, and then, with r²SCAN+rVV10, the best at each charge that the defect held. A relaxation stops, often at its first step in the second functional, once it is predicted to gain under 4 meV more in the first or 8 meV in the second, and that gain is counted. One that runs out of steps may have up to 50 meV left. The size correction (after Kumagai and Oba) uses a static permittivity of 3.7 to 7.2 by axis. Of three sites it is on the one that is lowest at a charge of +1, by 0.76 and 4.41 eV in PBEsol. Its other charges were started only there, and on another site its levels may differ. Of the six sites that N has, only three were calculated.", "VASP then ran HSE06 on three of the defect's structures and on the perfect cell, with the atoms held. Those are the states that were stable in r²SCAN or might become so, and the hybrid hasn't tested any other charge. The valence-band top is the perfect cell's highest level, moved by r²SCAN's step from its k-point to the true top, and the gap of 4.9 eV is HSE06's by our DFT code.", "As the Fermi level rises through the gap, the defect's charge goes from +1 to −1. (+1/−1) lies 1.94 eV above the valence-band top and 2.97 eV below the conduction-band bottom. It takes more than one electron at once (negative U), and there the charge 0 lies 0.39 eV higher.", "Counting from the valence-band top, the study from r²SCAN+rVV10's energies, in the same gap, has (+1/−1) at 1.68 eV.", "At a charge of +1, it has 1 N at 1.20 Å, where N had 1 N at 1.21 Å, and 2 Zn atoms have moved 0.8 to 0.9 Å away from the defect's site. At a charge of −1, it has 3 Zn at 1.87 to 2.01 Å, where N had 1 N at 1.21 Å and 2 Zn at 2.03 Å (of which 1 N is now 2.87 Å away), and lies 1.4 Å off the site.", "HSE06 often makes so wide a gap too narrow, by a few tenths of an eV or, in the widest, by over 2 eV, so levels may lie further from one edge or both than is given, and one just inside the true gap may be missed."]}, "run_times": {"this_property": ["Our DFT code, r²SCAN single point, 2 runs (28 atoms): 15 s (28 k-points) and 26 s (120 k-points) on 4 vCPUs (Intel Xeon).", "Our DFT code, r²SCAN single point with band energies, 2 runs (28 atoms): 10 s (48 k-points, bands at 4 k-points) and 17 s (28 k-points, bands at 75 k-points) on 16 vCPUs.", "Our DFT code, r²SCAN single point with band energies, 2 runs (28 atoms, 28 k-points): 17 s (bands at 36 k-points) and 17 s (bands at 10 k-points) on 4 vCPUs (Intel Xeon 6975P-C).", "Our DFT code, HSE06 single point with band energies (28 atoms, 18 k-points, bands at 5 k-points): 2.5 min on 16 vCPUs (AMD EPYC).", "Our DFT code, r²SCAN DFPT Γ-point phonons, permittivity and Born charges with their ground state (28 atoms, 28 k-points, further k-points of its own for the field's response): 2.4 min on 4 vCPUs (AMD EPYC 9R45).", "pydefect, finite-size charge corrections, 12 runs: 2 to 4 s each on 4 vCPUs, summing to 32 s.", "Its runs, timed or not, include those on the perfect crystal, and the semilocal search for the defect's structures."]}}